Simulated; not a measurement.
{"material": "amorphous Hf₀.₆Si₀.₄O₁.₂₂N₀.₅₂ on monolayer WSe₂", "family": "amorphous insulators on monolayer channels", "design": {"channel": "WSe2", "host": "Hf", "guest": "Si", "share": 0.4, "nitrogen": 0.3}, "what": "one periodic stack of amorphous Hf₀.₆Si₀.₄O₁.₂₂N₀.₅₂ and monolayer WSe₂, with two interfaces", "formula": "Hf29W12H8N26O61Se24Si19", "method": "A stack is periodic, with one perfect trigonal prismatic sheet of 12 formula units between the two faces of a film of the insulator. The film was melted and quenched alone by the learned potential PET-MAD, with every mass set to 25 u, and four hydrogens on each face, which extra anions balance (two H₂O in an oxide). Restraints kept it within 21 Å, the anions apart, and each hydrogen on an anion near its face. That potential, with D3's dispersion, laid the sheet on the film and set the stack's height. Then r²SCAN+rVV10 relaxed its atoms for up to about eight steps at Γ, and r²SCAN at one other k-point lined up the sheet and the film's middle by the potentials at their atoms. The insulator's edges are medians over 6 cells of the glass alone, which PET-MAD quenched and r²SCAN relaxed. They are from PBE0 with 1/ε∞ of exact exchange, in one snapshot of PET-MAD's zero-point and 300 K vibrations. The sheet is cut from the 2H crystal, as r²SCAN+rVV10 relaxes that. Its edges are the free sheet's in HSE06, each moved as spin–orbit coupling moves r²SCAN's. The code is our DFT code, but for the crystal, the spin–orbit shifts and the glass's ε∞, which are VASP's.", "check_against_measurements": {"summary": "This method failed its check, against 20 barriers for holes by photoemission on MoS₂ and WS₂ of one or more layers. A change of insulator was 1.31 eV off (root mean square), where 0.5 was allowed and predicting no change gives 1.28. The values were 1.0 eV off, and the worst, one each of TiO₂ and ZnO, 2.5 eV. Three changes of channel on silica were 0.95 eV off, against 0.57. Six conduction edges by internal photoemission were from 0.4 eV too low to 1.4 eV too high. These figures are from before hydrogen was tethered to the anions in the melt. The channel's gap, which the barrier for electrons subtracts, is unchecked, as are the density, the permittivity and the bonds.", "properties": {}}, "caveats": ["The barriers rest on the dipoles of the film's faces, which the potential and the assumed amount of hydrogen set, and the standard errors leave that out. The potential feels no long-range field, and nothing keeps a film unpolarised. So a stack's barriers are for the film's middle, between faces whose own can differ by 2 eV. An insulator that is grown on a sheet may meet it quite differently, and its screening of the sheet's gap isn't included.", "A stack has a gap if r²SCAN gives it over 0.3 eV at its one k-point. The others are averaged in, and the mean is unsound if they are the majority.", "By our own rule, a cell is partly crystallised if its cations' strongest Bragg peak is over half a perfect crystal's. Glassy ones have 0.15 to 0.4 of it, and some lie between.", "The hybrid's gaps of these glasses can miss those of real films by about 2 eV either way. Silica's is 9.9 eV against a measured 8.9 (Afanas'ev and Stesmans, 2000).", "The quick quench leaves defects in some films, such as molecules of water, or silicon with under four anions."], "this_stack": {"electron_barrier_ev": 1.847, "hole_barrier_ev": 1.546, "r2scan_gap_at_one_k_point_ev": 2.229}, "mean_of_all_stacks": {"electron_barrier_ev": 1.407, "hole_barrier_ev": 1.985, "percent_with_a_gap": 100.0}, "partly_crystallised": false, "strongest_bragg_peak_of_the_cations": 0.19, "closest_pair_across_without_hydrogen": {"atoms": "Se–O", "angstrom": 3.13}, "hydrogens_on_no_anion": 0, "quench_ps": 13.8, "structure_from_learned_potential": {"lattice_angstrom": [[11.424, 0.0, 0.0], [-5.712, 9.894, 0.0], [0.0, 0.0, 27.714]], "sites_fractional": [["W", 0.1556, 0.6684, 0.0565], ["Se", 0.8224, 0.3351, 0.9965], ["Se", 0.8237, 0.3356, 0.1166], ["W", 0.3225, 0.002, 0.0564], ["Se", 0.9895, 0.6686, 0.9965], ["Se", 0.9899, 0.6694, 0.1165], ["W", 0.1549, 0.1677, 0.0556], ["Se", 0.8234, 0.8354, 0.9961], ["Se", 0.8229, 0.8356, 0.1163], ["W", 0.3223, 0.5014, 0.0558], ["Se", 0.9891, 0.1685, 0.9957], ["Se", 0.9899, 0.1685, 0.1162], ["W", 0.4891, 0.8348, 0.0563], ["Se", 0.1556, 0.502, 0.9962], ["Se", 0.1565, 0.5017, 0.1161], ["W", 0.489, 0.3355, 0.0564], ["Se", 0.1565, 0.0012, 0.9959], ["Se", 0.156, 0.0024, 0.1162], ["W", 0.657, 0.6695, 0.0561], ["Se", 0.3231, 0.335, 0.9959], ["Se", 0.3206, 0.3342, 0.1153], ["W", 0.8239, 0.0022, 0.0562], ["Se", 0.4899, 0.6688, 0.9962], ["Se", 0.489, 0.6677, 0.1159], ["W", 0.6565, 0.1693, 0.0568], ["Se", 0.3222, 0.8348, 0.9967], ["Se", 0.3228, 0.8352, 0.1163], ["W", 0.8237, 0.5023, 0.0566], ["Se", 0.4897, 0.1696, 0.9973], ["Se", 0.489, 0.169, 0.1165], ["W", 0.9894, 0.8355, 0.0563], ["Se", 0.6567, 0.5018, 0.9966], ["Se", 0.6565, 0.5028, 0.1159], ["W", 0.9894, 0.3348, 0.0562], ["Se", 0.6565, 0.0022, 0.9969], ["Se", 0.6562, 0.0015, 0.1162], ["Si", 0.412, 0.4121, 0.6233], ["N", 0.5094, 0.3427, 0.327], ["O", 0.6636, 0.7176, 0.6343], ["O", 0.1848, 0.2088, 0.531], ["O", 0.1885, 0.4069, 0.4889], ["O", 0.3635, 0.8308, 0.8133], ["Hf", 0.0729, 0.2161, 0.345], ["Hf", 0.9416, 0.4752, 0.3068], ["O", 0.9327, 0.615, 0.4538], ["N", 0.2528, 0.318, 0.3118], ["N", 0.6584, 0.1191, 0.7115], ["O", 0.4086, 0.1021, 0.7211], ["O", 0.3489, 0.0639, 0.3825], ["O", 0.4217, 0.288, 0.4396], ["O", 0.8704, 0.6933, 0.64], ["Hf", 0.8725, 0.7559, 0.7675], ["Si", 0.0211, 0.605, 0.8284], ["O", 0.2419, 0.2284, 0.7584], ["Hf", 0.815, 0.9636, 0.5485], ["N", 0.1, 0.4039, 0.6102], ["Hf", 0.0542, 0.1982, 0.4789], ["Hf", 0.4961, 0.7087, 0.3606], ["O", 0.6958, 0.2204, 0.5459], ["O", 0.8665, 0.1088, 0.3191], ["O", 0.3737, 0.9045, 0.4803], ["O", 0.5758, 0.2144, 0.8052], ["Si", 0.2492, 0.7165, 0.3467], ["N", 0.2895, 0.6788, 0.538], ["N", 0.3208, 0.4265, 0.6707], ["Hf", 0.8019, 0.9294, 0.4319], ["N", 0.9047, 0.181, 0.5285], ["O", 0.165, 0.9494, 0.4595], ["O", 0.3706, 0.263, 0.6018], ["O", 0.6783, 0.4831, 0.3977], ["O", 0.8408, 0.056, 0.715], ["O", 0.5163, 0.6264, 0.4952], ["O", 0.9915, 0.791, 0.3357], ["Si", 0.6689, 0.41, 0.3451], ["O", 0.4594, 0.7824, 0.4266], ["Hf", 0.8177, 0.216, 0.38], ["N", 0.3512, 0.1044, 0.5258], ["O", 0.6192, 0.3345, 0.7116], ["Si", 0.1363, 0.6631, 0.5332], ["N", 0.4297, 0.5763, 0.8226], ["O", 0.8225, 0.5697, 0.7362], ["Si", 0.1431, 0.3593, 0.6623], ["O", 0.1411, 0.0772, 0.3516], ["Hf", 0.6057, 0.3011, 0.5837], ["Hf", 0.9023, 0.3254, 0.5818], ["O", 0.9434, 0.9804, 0.4937], ["Hf", 0.7793, 0.1342, 0.7711], ["Si", 0.572, 0.7933, 0.6265], ["N", 0.0923, 0.5214, 0.7996], ["O", 0.7024, 0.6724, 0.8035], ["O", 0.6381, 0.0539, 0.3946], ["Hf", 0.0475, 0.1107, 0.7448], ["N", 0.1245, 0.8019, 0.5295], ["O", 0.8105, 0.8053, 0.7099], ["Si", 0.5541, 0.1724, 0.6926], ["Si", 0.0172, 0.3786, 0.765], ["Si", 0.4017, 0.584, 0.6975], ["O", 0.067, 0.9848, 0.6927], ["Hf", 0.2346, 0.4842, 0.5548], ["Hf", 0.4415, 0.9608, 0.4086], ["N", 0.9445, 0.8618, 0.4155], ["O", 0.2223, 0.8007, 0.3885], ["O", 0.1547, 0.0411, 0.6002], ["N", 0.8944, 0.9504, 0.6192], ["O", 0.4465, 0.5383, 0.4045], ["Hf", 0.7541, 0.5086, 0.6655], ["O", 0.7449, 0.3208, 0.3389], ["Hf", 0.8105, 0.6938, 0.3788], ["O", 0.8329, 0.1793, 0.6313], ["O", 0.4571, 0.408, 0.2148], ["N", 0.1805, 0.2836, 0.4087], ["Hf", 0.5631, 0.5014, 0.4539], ["O", 0.5459, 0.1515, 0.4608], ["Hf", 0.4811, 0.7895, 0.5008], ["Hf", 0.3005, 0.6437, 0.8004], ["O", 0.807, 0.7604, 0.5391], ["O", 0.2786, 0.5934, 0.3588], ["O", 0.0996, 0.5298, 0.43], ["Si", 0.474, 0.2301, 0.4857], ["N", 0.0526, 0.7541, 0.8022], ["Hf", 0.7227, 0.4068, 0.7822], ["O", 0.6371, 0.9365, 0.6504], ["N", 0.6828, 0.9495, 0.4865], ["N", 0.5934, 0.8079, 0.5664], ["O", 0.5116, 0.6244, 0.3015], ["Hf", 0.3341, 0.2381, 0.3711], ["Si", 0.2609, 0.1527, 0.5635], ["O", 0.4815, 0.0243, 0.903], ["Si", 0.0544, 0.0428, 0.6416], ["O", 0.0999, 0.6504, 0.8811], ["Hf", 0.734, 0.1571, 0.4846], ["N", 0.7907, 0.4096, 0.6154], ["O", 0.6581, 0.0205, 0.8219], ["N", 0.5691, 0.3856, 0.5151], ["O", 0.1193, 0.6514, 0.3106], ["N", 0.9109, 0.1246, 0.4179], ["N", 0.0107, 0.9581, 0.7923], ["Hf", 0.3993, 0.215, 0.7712], ["Hf", 0.2412, 0.4775, 0.4209], ["O", 0.5261, 0.593, 0.7299], ["N", 0.2905, 0.0422, 0.8225], ["O", 0.5298, 0.164, 0.6355], ["N", 0.8453, 0.3296, 0.4428], ["Si", 0.2596, 0.939, 0.5022], ["O", 0.3152, 0.6206, 0.7331], ["O", 0.8531, 0.3428, 0.7608], ["O", 0.4123, 0.8328, 0.3376], ["Si", 0.7477, 0.0773, 0.6735], ["Hf", 0.1322, 0.9213, 0.3862], ["Si", 0.5472, 0.5691, 0.7871], ["O", 0.7391, 0.68, 0.4506], ["Si", 0.9647, 0.4888, 0.4623], ["N", 0.0082, 0.5026, 0.5251], ["Hf", 0.6097, 0.6296, 0.5596], ["Hf", 0.4329, 0.4335, 0.2829], ["O", 0.8008, 0.5493, 0.3209], ["O", 0.705, 0.797, 0.3713], ["O", 0.0895, 0.1954, 0.6629], ["O", 0.4355, 0.6942, 0.6547], ["Hf", 0.4875, 0.0164, 0.8335], ["N", 0.9853, 0.2263, 0.7855], ["O", 0.5786, 0.4615, 0.6274], ["O", 0.0811, 0.3949, 0.7098], ["N", 0.4103, 0.5069, 0.5787], ["Si", 0.1268, 0.9194, 0.8082], ["O", 0.9961, 0.3558, 0.3415], ["Si", 0.8269, 0.8049, 0.6518], ["O", 0.9167, 0.4327, 0.2406], ["O", 0.5382, 0.419, 0.79], ["O", 0.8568, 0.5112, 0.833], ["Hf", 0.9462, 0.7844, 0.4854], ["H", 0.5288, 0.4523, 0.1917], ["H", 0.8139, 0.0117, 0.3176], ["H", 0.0183, 0.7487, 0.3113], ["H", 0.8919, 0.3953, 0.2087], ["H", 0.4497, 0.5745, 0.8582], ["H", 0.0832, 0.5785, 0.9032], ["H", 0.2808, 0.0872, 0.8532], ["H", 0.5486, 0.0251, 0.9243]]}, "structure_after_r2scan": {"lattice_angstrom": [[11.424, 0.0, 0.0], [-5.712, 9.894, 0.0], [0.0, 0.0, 27.714]], "sites_fractional": [["W", 0.1452, 0.6753, 0.0536], ["Se", 0.8115, 0.3409, 0.9933], ["Se", 0.8123, 0.3414, 0.114], ["W", 0.3126, 0.008, 0.0537], ["Se", 0.9786, 0.6747, 0.9931], ["Se", 0.9788, 0.6748, 0.1141], ["W", 0.1452, 0.1749, 0.0532], ["Se", 0.8122, 0.8415, 0.9932], ["Se", 0.8122, 0.841, 0.1141], ["W", 0.3122, 0.5076, 0.0533], ["Se", 0.9783, 0.1742, 0.9931], ["Se", 0.9794, 0.1748, 0.114], ["W", 0.4773, 0.8401, 0.0538], ["Se", 0.1447, 0.5078, 0.9935], ["Se", 0.1454, 0.5078, 0.1136], ["W", 0.4775, 0.3409, 0.0538], ["Se", 0.1456, 0.0075, 0.9933], ["Se", 0.1452, 0.0081, 0.1136], ["W", 0.6453, 0.6756, 0.0535], ["Se", 0.3121, 0.3411, 0.9929], ["Se", 0.3104, 0.3407, 0.1137], ["W", 0.8134, 0.0079, 0.0539], ["Se", 0.4785, 0.6749, 0.9931], ["Se", 0.478, 0.6737, 0.114], ["W", 0.6448, 0.1754, 0.054], ["Se", 0.3115, 0.841, 0.9932], ["Se", 0.3116, 0.8411, 0.1141], ["W", 0.8132, 0.5082, 0.0535], ["Se", 0.4784, 0.1754, 0.9936], ["Se", 0.478, 0.1749, 0.1143], ["W", 0.9781, 0.8405, 0.0535], ["Se", 0.6453, 0.508, 0.9935], ["Se", 0.6463, 0.5087, 0.1131], ["W", 0.978, 0.3403, 0.0535], ["Se", 0.6462, 0.0078, 0.9948], ["Se", 0.6452, 0.0077, 0.1139], ["Si", 0.4098, 0.4048, 0.6243], ["N", 0.5175, 0.3519, 0.3275], ["O", 0.664, 0.707, 0.6354], ["O", 0.1792, 0.2023, 0.534], ["O", 0.1894, 0.4025, 0.49], ["O", 0.3622, 0.8208, 0.8138], ["Hf", 0.084, 0.2257, 0.3424], ["Hf", 0.9471, 0.4832, 0.3093], ["O", 0.9323, 0.6198, 0.452], ["N", 0.2639, 0.3247, 0.3113], ["N", 0.6811, 0.1347, 0.7036], ["O", 0.4159, 0.0817, 0.7213], ["O", 0.3559, 0.0725, 0.3822], ["O", 0.4187, 0.2931, 0.4411], ["O", 0.8724, 0.684, 0.6445], ["Hf", 0.8737, 0.7505, 0.7675], ["Si", 0.025, 0.5995, 0.8291], ["O", 0.2516, 0.2215, 0.7547], ["Hf", 0.8116, 0.9989, 0.556], ["N", 0.0952, 0.3986, 0.6106], ["Hf", 0.0544, 0.1949, 0.4789], ["Hf", 0.5014, 0.713, 0.3621], ["O", 0.7012, 0.2325, 0.5431], ["O", 0.874, 0.1116, 0.3203], ["O", 0.3761, 0.906, 0.4819], ["O", 0.5818, 0.2075, 0.8041], ["Si", 0.2549, 0.7247, 0.35], ["N", 0.2895, 0.6762, 0.5398], ["N", 0.3185, 0.418, 0.6719], ["Hf", 0.7925, 0.9228, 0.4381], ["N", 0.911, 0.1987, 0.5249], ["O", 0.1784, 0.9672, 0.4608], ["O", 0.3677, 0.2549, 0.6043], ["O", 0.6818, 0.489, 0.3996], ["O", 0.8569, 0.0647, 0.7096], ["O", 0.5166, 0.6293, 0.4973], ["O", 0.9987, 0.7984, 0.3388], ["Si", 0.6762, 0.4179, 0.3469], ["O", 0.4792, 0.7951, 0.4289], ["Hf", 0.8244, 0.2177, 0.3791], ["N", 0.3559, 0.1074, 0.5279], ["O", 0.604, 0.3213, 0.7128], ["Si", 0.139, 0.6647, 0.5332], ["N", 0.4338, 0.5701, 0.8244], ["O", 0.8193, 0.5607, 0.738], ["Si", 0.1423, 0.3516, 0.6616], ["O", 0.1462, 0.0855, 0.353], ["Hf", 0.602, 0.2965, 0.5838], ["Hf", 0.9048, 0.3348, 0.5783], ["O", 0.9234, 0.9688, 0.5029], ["Hf", 0.7829, 0.1291, 0.7663], ["Si", 0.5727, 0.7842, 0.6292], ["N", 0.0935, 0.5125, 0.8008], ["O", 0.7054, 0.6685, 0.8043], ["O", 0.6426, 0.0661, 0.3979], ["Hf", 0.0559, 0.1082, 0.7439], ["N", 0.1273, 0.8034, 0.5285], ["O", 0.8111, 0.8025, 0.7109], ["Si", 0.5559, 0.164, 0.6898], ["Si", 0.0193, 0.3705, 0.766], ["Si", 0.4008, 0.5739, 0.6994], ["O", 0.0698, 0.9786, 0.6922], ["Hf", 0.2352, 0.4802, 0.5558], ["Hf", 0.4454, 0.9699, 0.4107], ["N", 0.9488, 0.87, 0.4197], ["O", 0.2286, 0.8098, 0.3916], ["O", 0.156, 0.0284, 0.6], ["N", 0.8949, 0.9382, 0.6183], ["O", 0.4492, 0.5406, 0.4059], ["Hf", 0.7494, 0.4996, 0.6675], ["O", 0.7516, 0.3279, 0.3399], ["Hf", 0.8179, 0.702, 0.3813], ["O", 0.8152, 0.1362, 0.6153], ["O", 0.4618, 0.4128, 0.2129], ["N", 0.1775, 0.2883, 0.4079], ["Hf", 0.5672, 0.5077, 0.4556], ["O", 0.5432, 0.1568, 0.4609], ["Hf", 0.4843, 0.7938, 0.5038], ["Hf", 0.3017, 0.6348, 0.8026], ["O", 0.7993, 0.6953, 0.5409], ["O", 0.2829, 0.601, 0.3625], ["O", 0.1085, 0.5414, 0.4331], ["Si", 0.4718, 0.235, 0.4867], ["N", 0.0547, 0.7472, 0.8024], ["Hf", 0.7275, 0.4016, 0.7848], ["O", 0.6356, 0.9171, 0.6602], ["N", 0.6807, 0.9623, 0.4931], ["N", 0.5969, 0.8088, 0.5695], ["O", 0.5147, 0.6278, 0.3027], ["Hf", 0.3419, 0.2453, 0.3713], ["Si", 0.2597, 0.1477, 0.565], ["O", 0.4932, 0.023, 0.9], ["Si", 0.055, 0.0324, 0.6406], ["O", 0.1062, 0.6453, 0.8815], ["Hf", 0.735, 0.1658, 0.481], ["N", 0.7858, 0.3958, 0.6191], ["O", 0.6541, 0.0054, 0.8133], ["N", 0.5658, 0.3878, 0.5166], ["O", 0.1249, 0.6601, 0.3137], ["N", 0.9015, 0.1181, 0.4224], ["N", 0.018, 0.954, 0.7908], ["Hf", 0.4119, 0.2108, 0.7667], ["Hf", 0.2463, 0.4818, 0.4235], ["O", 0.5262, 0.5825, 0.7312], ["N", 0.2983, 0.0367, 0.8194], ["O", 0.5231, 0.1524, 0.6331], ["N", 0.8509, 0.3387, 0.4393], ["Si", 0.2632, 0.9431, 0.503], ["O", 0.3147, 0.6097, 0.7357], ["O", 0.8566, 0.3384, 0.7622], ["O", 0.4174, 0.8385, 0.3398], ["Si", 0.7544, 0.0702, 0.6682], ["Hf", 0.1355, 0.9304, 0.3891], ["Si", 0.5501, 0.5615, 0.7886], ["O", 0.7376, 0.6913, 0.4512], ["Si", 0.966, 0.4946, 0.4612], ["N", 0.0052, 0.5058, 0.5252], ["Hf", 0.6105, 0.6249, 0.5611], ["Hf", 0.4431, 0.4399, 0.2818], ["O", 0.808, 0.5579, 0.3235], ["O", 0.7098, 0.8028, 0.3726], ["O", 0.0925, 0.1886, 0.6586], ["O", 0.4346, 0.6824, 0.6561], ["Hf", 0.4903, 0.0088, 0.8307], ["N", 0.9859, 0.2168, 0.7856], ["O", 0.5766, 0.4539, 0.6287], ["O", 0.0798, 0.3828, 0.7101], ["N", 0.4065, 0.4965, 0.5791], ["Si", 0.1333, 0.9136, 0.8064], ["O", 0.0017, 0.3614, 0.3406], ["Si", 0.8275, 0.7962, 0.6526], ["O", 0.9277, 0.446, 0.2423], ["O", 0.5433, 0.4129, 0.7921], ["O", 0.8605, 0.5058, 0.8351], ["Hf", 0.9419, 0.7799, 0.49], ["H", 0.5365, 0.4381, 0.1914], ["H", 0.825, 0.0141, 0.3216], ["H", 0.0283, 0.7526, 0.3168], ["H", 0.9011, 0.3803, 0.217], ["H", 0.4567, 0.5701, 0.8599], ["H", 0.0885, 0.5726, 0.9034], ["H", 0.2923, 0.0837, 0.8501], ["H", 0.5595, 0.0241, 0.9218]]}, "definitions": "The barrier for holes is the channel's valence edge less the insulator's, and that for electrons is the insulator's conduction edge less the channel's. By our own rule, the glass's valence edge passes over one filled level for every 20 anions, which in oxides usually puts it 0.2 to 0.7 eV under the highest, and with nitrogen can put it further. Its conduction edge passes over up to as many empty levels that are spread over fewer than ten atoms.", "run_times": ["r²SCAN and HSE06 on the channel in our DFT code, 2 runs (3 to 12 atoms): 24 to 45 s each on 16 vCPUs (AMD EPYC, Intel Xeon).", "melt, quench and vibrations of the glass with PET-MAD, 6 runs (110 atoms): 1,594 to 2,235 s each on 4 vCPUs (AMD EPYC).", "r²SCAN relaxation of the glass in our DFT code, 6 runs (110 atoms): 132 to 493 s each on 16 vCPUs (AMD EPYC, Intel Xeon).", "levels of the glass in our DFT code, once with HSE06 and twice with dielectric-dependent PBE0, 6 runs (110 atoms): 408 to 631 s each on 16 vCPUs (AMD EPYC, Intel Xeon).", "melt and quench of the film with PET-MAD, 16 runs (143 atoms): 850 to 3,036 s each on 4 vCPUs (AMD EPYC, Intel Xeon).", "relaxation of the sheet on the film with PET-MAD and D3, 16 runs (179 atoms): 401 to 699 s each on 4 vCPUs (AMD EPYC).", "r²SCAN+rVV10 relaxation of the stack in our DFT code, 16 runs (179 atoms): 106 to 358 s each on 16 vCPUs (AMD EPYC, Intel Xeon)."]}